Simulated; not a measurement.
{"formula": "Mg4Pd2PtAu", "space_group": "R-3m", "property": "relaxed structure and formation energy", "method": {"name": "r²SCAN", "program": "our DFT code", "known_error": "On alloys and other crystals with few anions or none in our tests, it missed measured formation enthalpies by 0.05 eV per atom and volumes by 1.5% on average. Its competing phases and elements may have used any of our builds. Put on one zero, their energies agreed within 0.13 meV per atom in nine of ten, but about one magnetic run in fifty ended in another state."}, "notes": ["A learned potential took the relaxation's first steps, and DFT finished it. No distortion of lower symmetry was looked for, except any that an order of spins or orbitals brings, so the crystal may be unstable against one.", "The values with spin–orbit coupling rest on a further run, with no atom moved. All the others leave it out. In our tests on six compounds, our DFT code and VASP differed by 0.01 eV per atom on average in the coupling's effect on the formation energy.", "The hull is built from a list of measured and predicted phases of these elements, in the same method. Most of those were relaxed by a learned potential and then loosely by DFT, which in a few left the potential's cell as it was.", "In our tests the cohesive energies of 22 transition metals missed by 0.4 eV per atom on average, and a compound carries its elements' errors in proportion.", "The states at the Fermi level are averaged over about 0.1 eV.", "A label such as Mg1 counts that element's sites, in the structure's order.", "The formation energy is relative to hcp Mg, fcc Pd (ferromagnetic in r²SCAN, unlike the real metal; the moments lower that metal by about 10 meV per Pd atom), fcc Pt and fcc Au.", "Our list of phases has no other structure of this formula, so none was compared."], "structure": {"cell": {"a": 4.496, "c": 22.024}, "sites": [["Mg", "6c", 0, 0, 0.1229], ["Mg", "6c", 0, 0, 0.3729], ["Pd", "6c", 0, 0, 0.2497], ["Pt", "3a", 0, 0, 0], ["Au", "3b", 0, 0, 0.5]], "relaxed_in": "r²SCAN", "before_relaxation": {"source": "a calculated one from the Alexandria database", "space_group": "R-3m", "cell": {"a": 4.545, "c": 22.163}, "sites": [["Mg", "6c", 0, 0, 0.1227], ["Mg", "6c", 0, 0, 0.3727], ["Pd", "6c", 0, 0, 0.2496], ["Pt", "3a", 0, 0, 0], ["Au", "3b", 0, 0, 0.5]]}}, "values": {"formation_energy_eV_per_atom": -0.739, "energy_above_hull_meV_per_atom": 9, "cohesive_energy_eV_per_atom": 3.76, "band_gap_eV": 0.0, "states_at_fermi_level_per_eV_per_atom": 0.31, "unenhanced_sommerfeld_coefficient_mJ_per_K2_per_mol_of_atoms": 0.73, "density_g_per_cm3": 9.07, "volume_Å3_per_atom": 16.06, "magnetic_order": "none", "formation_energy_with_spin_orbit_eV_per_atom": -0.728, "band_gap_with_spin_orbit_eV": 0.0, "states_at_fermi_level_with_spin_orbit_per_eV_per_atom": 0.32, "dimensions_of_bonding": 3, "is_polar": false, "nearest_neighbours_Å": {"Mg–Pd": 2.71, "Mg–Pt": 2.71, "Mg–Au": 2.77}, "neighbours": {"Mg1": "1 Pt at 2.71 Å, 4 Pd (3 at 2.74 and 1 at 2.79 Å), 3 Au at 2.77 Å and 6 Mg (3 at 3.18 and 3 at 3.23 Å)", "Mg2": "4 Pd (1 at 2.71 and 3 at 2.77 Å), 3 Pt at 2.74 Å, 1 Au at 2.80 Å and 6 Mg (3 at 3.13 and 3 at 3.18 Å)", "Pd": "8 Mg at 2.71 to 2.79 Å, 3 Au at 3.18 Å and 3 Pt at 3.18 Å", "Pt": "8 Mg (2 at 2.71 and 6 at 2.74 Å) and 6 Pd at 3.18 Å", "Au": "8 Mg (6 at 2.77 and 2 at 2.80 Å) and 6 Pd at 3.18 Å"}, "lowest_mixture_of_other_formulas": [{"formula": "Mg2PdAu", "space_group": "Fm-3m", "share_of_atoms": 0.5, "formation_energy_eV_per_atom": -0.668, "structure_is_from": "the Materials Project"}, {"formula": "Mg2PdPt", "space_group": "I4/mmm", "share_of_atoms": 0.5, "formation_energy_eV_per_atom": -0.829, "structure_is_from": "OQMD"}], "energy_above_that_mixture_meV_per_atom": 9}, "notes_on_the_results": {"notes": ["No lower state came from starting with parallel spins."]}, "run_times": {"relaxation_and_ground_state": ["The learned potential PET-MAD, first guess at the structure, which DFT may not use (8 atoms): 11 s on 4 vCPUs (AMD EPYC).", "Our DFT code, r²SCAN single point, 5 runs (8 atoms): from 8 s (256 k-points, light settings) to 18 s (864 k-points) on 4 vCPUs (AMD EPYC), summing to 63 s.", "Our DFT code, r²SCAN relaxation (8 atoms, 338 k-points, 4 steps): 14 s on 4 vCPUs (AMD EPYC).", "Our DFT code, r²SCAN single point with band energies (8 atoms, 392 k-points, bands at 180 k-points): 10 s on 16 vCPUs (AMD EPYC).", "Our DFT code, r²SCAN single point with density of states (8 atoms, 196 k-points, 1,568-point k-mesh for the density of states): 17 s on 4 vCPUs (AMD EPYC).", "Our DFT code, r²SCAN+SOC single point with density of states (8 atoms, 196 k-points, 1,568-point k-mesh for the density of states): 21 s on 16 vCPUs (AMD EPYC).", "Together these used 15 vCPU-minutes."]}}